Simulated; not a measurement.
{"formula": "FeRh5Zn2", "space_group": "I4/mmm", "property": "relaxed structure and formation energy", "method": {"name": "r²SCAN", "program": "dft", "known_error": "On magnetic metals in our tests, it missed measured formation enthalpies by 0.08 eV per atom and volumes by 2% on average. Its competing phases and elements may have used any of our builds. Put on one zero, their energies agreed within 0.13 meV per atom in nine of ten, but about one magnetic run in fifty ended in another state."}, "notes": ["A learned potential took the relaxation's first steps, and DFT finished it. No distortion of lower symmetry was looked for, except any that an order of spins or orbitals brings, so the crystal may be unstable against one.", "The hull is built from a list of measured and predicted phases of these elements, in the same method. Most of those were relaxed by a learned potential and then loosely by DFT, which in a few left the potential's cell as it was.", "In our tests the cohesive energies of 22 transition metals missed by 0.4 eV per atom on average, and a compound carries its elements' errors in proportion.", "The states at the Fermi level are averaged over about 0.1 eV.", "A label such as Rh1 counts that element's sites, in the structure's order.", "The formation energy is relative to ferromagnetic bcc Fe, fcc Rh and hcp Zn.", "Our list of phases has no other structure of this formula, so none was compared.", "r²SCAN puts the magnetic metals Cr, Fe and Co too low in energy beside many of their compounds, so one that has been made can seem unstable, most of all where that element is among its competing phases. In our tests, the formation energies of CoSb, Co₂P, Zr₂Co, HfCo₂, FeGe, FeSi and Cr₃Si lay about 0.1 to 0.2 eV per atom above measured ones, but those of Pt's alloys with Cr or Fe (CrPt₃, FePt, FePt₃ and Fe₃Pt) lay about as far below.", "r²SCAN can give a metal moments that are too large, or that the real one lacks, and can choose the wrong order."], "values": {"formation_energy_eV_per_atom": -0.234, "energy_above_hull_meV_per_atom": 74, "cohesive_energy_eV_per_atom": 4.59, "band_gap_eV": 0.0, "states_at_fermi_level_per_eV_per_atom": 0.59, "unenhanced_sommerfeld_coefficient_mJ_per_K2_per_mol_of_atoms": 1.39, "density_g_per_cm3": 10.82, "volume_Å3_per_atom": 13.44, "magnetic_order": "antiferromagnetic", "kind_of_order_is_decided_in_this_method": true, "net_moment_μB_per_formula_unit": 0.0, "dimensions_of_bonding": 3, "is_polar": false, "nearest_neighbours_Å": {"Rh–Zn": 2.62, "Fe–Rh": 2.64, "Rh–Rh": 2.64}, "neighbours": {"Fe": "12 Rh (8 at 2.64 and 4 at 2.75 Å) [cuboctahedron]", "Rh1": "8 Rh at 2.64 Å and 4 Fe at 2.75 Å [cuboctahedron]", "Rh2": "4 Zn (2 at 2.62 and 2 at 2.63 Å), 2 Fe at 2.64 Å and 6 Rh (2 at 2.64 and 4 at 2.75 Å) [cuboctahedron]", "Zn": "8 Rh (4 at 2.62 and 4 at 2.63 Å) and 4 Zn at 2.75 Å [cuboctahedron]"}, "shortest_distances_of_other_pairs_Å": {"Fe–Zn": 3.54, "Fe–Fe": 3.89}, "lowest_mixture_of_other_formulas": [{"formula": "FeRh2Zn", "space_group": "Fm-3m", "share_of_atoms": 0.5, "formation_energy_eV_per_atom": -0.398, "structure_is_from": "the Materials Project"}, {"formula": "RhZn", "space_group": "Pm-3m", "share_of_atoms": 0.25, "formation_energy_eV_per_atom": -0.436, "structure_is_from": "the Materials Project"}, {"formula": "Rh", "share_of_atoms": 0.25}], "energy_above_that_mixture_meV_per_atom": 74}, "structure": {"cell": {"a": 3.892, "c": 14.198}, "sites": [["Fe", "2a", 0, 0, 0], ["Rh", "2b", 0, 0, 0.5], ["Rh", "8g", 0, 0.5, 0.1259], ["Zn", "4e", 0, 0, 0.2492]], "relaxed_in": "r²SCAN", "before_relaxation": {"source": "a calculated one from the Alexandria database", "space_group": "I4/mmm", "cell": {"a": 3.907, "c": 14.506}, "sites": [["Fe", "2a", 0, 0, 0], ["Rh", "2b", 0, 0, 0.5], ["Rh", "8g", 0, 0.5, 0.1251], ["Zn", "4e", 0, 0, 0.2492]]}}, "run_times": {"relaxation_and_ground_state": ["The learned potential PET-OMat, first guess at the structure, which DFT may not use (8 atoms): 11 s on 4 vCPUs (AMD EPYC).", "r²SCAN single point, 7 runs: from 8 s (8 atoms, 400 k-points, light settings) to 22 s (8 atoms, 800 k-points, spin-polarised) on 4 vCPUs (AMD EPYC), summing to 93 s.", "r²SCAN single point, 3 runs (16 atoms, spin-polarised): from 11 s (200 k-points, light settings) to 20 s (288 k-points, light settings) on 16 vCPUs (AMD EPYC), summing to 44 s.", "r²SCAN relaxation, 2 runs (400 k-points, spin-polarised): 13 s (8 atoms, 6 steps) and 21 s (16 atoms, 4 steps) on 16 vCPUs (AMD EPYC).", "r²SCAN single point with band energies (16 atoms, 400 k-points, bands at 123 k-points, spin-polarised): 25 s on 16 vCPUs (AMD EPYC).", "Together these used 34 vCPU-minutes."]}}